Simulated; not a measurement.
{"formula": "La7Fe4C9", "space_group": "C2/m", "property": "electric field gradients and quadrupole couplings", "method": {"name": "r²SCAN", "program": "dft", "known_error": "In our tests on 74 crystals, none a known magnet or with a U, 83 quadrupole couplings lay typically 10% from the measured ones, but small ones can be far off, and in four salts with nearly degenerate d orbitals Fe's Mössbauer splittings were mostly 1.6 to 3 times too large."}, "notes": ["The gradients are for atoms at rest. Vzz is the tensor's principal value of largest size. A coupling is the size of eQVzz/h, for the isotope's tabulated quadrupole moment Q (Stone, IAEA, INDC(NDS)-0833, 2021). A site's number counts its element's sites in the structure's order.", "The gradients are those of the magnetic state, whose order, uneven filling of the orbitals or slight distortion can give a site a gradient or an asymmetry that the structure's symmetry forbids. Where it makes a site's atoms differ, the largest is given. An NQR line leaves out the hyperfine field of that order, which would split it.", "The remaining notes are on the crystal's structure and ground state.", "r²SCAN can give a metal moments that are too large, or that the real one lacks, and can choose the wrong order."], "caution": "Some of these results are doubtful; see the notes after them.", "values": {"sites": {"La1": {"Vzz_1e21_V_per_m2": 31.9, "asymmetry": 0.41, "Vzz_axis": "at 90° to its shortest bond (to C)", "isotope": "139La", "quadrupole_coupling_size_MHz": 159, "highest_NQR_line_MHz": 33.4}, "La2": {"Vzz_1e21_V_per_m2": 29.7, "asymmetry": 0.39, "Vzz_axis": "along c", "isotope": "139La", "quadrupole_coupling_size_MHz": 148, "highest_NQR_line_MHz": 31.2}, "La3": {"Vzz_1e21_V_per_m2": -13.7, "asymmetry": 0.45, "Vzz_axis": "along b (towards a neighbouring C)", "isotope": "139La", "quadrupole_coupling_size_MHz": 68.2, "highest_NQR_line_MHz": 14.3}, "La4": {"Vzz_1e21_V_per_m2": 8.19, "asymmetry": 0.19, "Vzz_axis": "towards a neighbouring C", "isotope": "139La", "quadrupole_coupling_size_MHz": 40.8, "highest_NQR_line_MHz": 8.71}, "Fe1": {"Vzz_1e21_V_per_m2": 5.02, "asymmetry": 0.5}, "Fe2": {"Vzz_1e21_V_per_m2": -7.28, "asymmetry": 0.5}, "C1": {"Vzz_1e21_V_per_m2": -3.29, "asymmetry": 0.24}, "C2": {"Vzz_1e21_V_per_m2": -3.12, "asymmetry": 0.54}, "C3": {"Vzz_1e21_V_per_m2": -4.73, "asymmetry": 0.02}, "C4": {"Vzz_1e21_V_per_m2": -1.3, "asymmetry": 0.85}, "C5": {"Vzz_1e21_V_per_m2": -2.64, "asymmetry": 0.13}}}, "structure": {"cell": {"a": 11.75, "b": 5.408, "c": 11.55, "beta": 111.55}, "sites": [["La", "2a", 0, 0, 0], ["La", "4i", 0.1376, 0, 0.3169], ["La", "4i", 0.1475, 0, 0.6175], ["La", "4i", 0.3645, 0, 0.1499], ["Fe", "4i", 0.3706, 0, 0.8564], ["Fe", "4i", 0.4419, 0, 0.5712], ["C", "2b", 0, 0.5, 0], ["C", "4i", 0.1003, 0, 0.8325], ["C", "4i", 0.2203, 0, 0.862], ["C", "4i", 0.3913, 0, 0.3929], ["C", "4i", 0.395, 0, 0.709]], "relaxed_in": "r²SCAN", "starting_structure": "a guess, made by putting other elements into another crystal's structure, and relaxing or resizing it with learned potentials"}, "ground_state": {"method": "r²SCAN", "program": "dft", "energy_above_hull_meV_per_atom": 0, "magnetic_order": "antiferromagnetic"}, "notes_on_the_results": {"notes": ["At Fe1, Fe2, C1, C2, C3, C4 and C5, a coarser mesh of k-points may change the gradient by up to a quarter, or by 0.04 × 10²¹ V/m² where it is small.", "Where the asymmetry is near 1, Vzz's sign and axis say little."]}, "run_times": {"this_property": ["r²SCAN single point with electric field gradients, 2 runs (20 atoms, spin-polarised): 4.1 min (288 k-points) and 6.5 min (576 k-points) on 16 vCPUs (AMD EPYC)."]}}